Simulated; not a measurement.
{"formula": "Nb2Cr", "space_group": "I4/mmm", "property": "optical response and colour of a metal", "method": {"name": "r²SCAN", "program": "dft", "known_error": "In our tests on 21 metals, its reflectance near 633 nm missed the measured one by 4 percentage points in the median, but by 19 to 28 in copper, TiN and AuAl₂, and in an earlier test by 38 in VN."}, "notes": ["The spectrum is that of independent particles, without local fields or spin–orbit coupling. The free electrons' damping isn't calculated, but taken as 0.1 eV. The transitions between bands are smeared by 0.1 eV, and their lifetimes, which would smooth peaks and dips, are left out.", "A reflectance is a flat surface's at normal incidence, and the colour is that of its mirror reflection in daylight. They and ε are means over polarisations. The film is free-standing and has that mean ε, and the sunlight is AM1.5G. The sphere is far smaller than the wavelength, and a value for a range is a mean over photon energy.", "These are the figures of the magnetic order that is given, and can change much with that order. The plasma energy and colour can be far off if the moments are false.", "The lowest plasmon is taken as the first energy at which ε₁ rises through zero with an ε₂ under 2, or under 5 if that zero is sharp. The strongest peak of energy loss can lie far higher. Over 8 eV ε₁ often grazes zero, so the plasmon can be many eV wide, and another zero could have counted. Its energy hasn't been tested against measurement.", "The remaining notes are on the crystal's structure and ground state.", "r²SCAN puts the magnetic metals Cr, Fe and Co too low in energy beside many of their compounds, so one that has been made can seem unstable, most of all where that element is among its competing phases."], "caution": "The crystal's structure or ground state is in some doubt; see the notes after the results.", "structure": {"cell": {"a": 3.13, "c": 9.735}, "sites": [["Nb", "4e", 0, 0, 0.3443], ["Cr", "2a", 0, 0, 0]], "relaxed_in": "r²SCAN", "starting_structure": "a guess, made by putting other elements into a known structure and scaling its cell"}, "values": {"unscreened_plasma_energy_of_free_electrons_eV": 6.43, "least_unscreened_plasma_energy_over_polarisations_eV": 5.19, "polarisation_of_plasmon_and_onset": "across c", "lowest_plasmon_eV": 10.89, "interband_onset_eV": null, "reflectance_percent": {"450 nm": 59, "550 nm": 62, "633 nm": 61, "650 nm": 61}, "permittivity_at_633_nm": {"ε1": -0.34, "ε2": 32}, "interband_ε2": {"0.5 eV": 72, "0.75 eV": 41, "1 eV": 33, "1.25 eV": 34, "1.5 eV": 36, "2 eV": 32, "3 eV": 24, "5 eV": 16}, "plasmonic_quality_−ε1/ε2_at_633_nm": 0.01, "colour_CIELAB": {"L*": 83, "a*": -1, "b*": 2, "C*": 2}, "sunlight_absorbed_by_an_opaque_piece_percent": 34, "daylight_through_a_10_nm_film_percent": 13, "width_of_hyperbolic_range_eV": 0.0, "absorption_of_a_small_sphere_in_water_um2_per_um3": {"400 to 700 nm": 9.5, "700 to 1350 nm": 3.9}, "mean_interband_ε2_from_800_to_2500_nm": 40}, "ground_state": {"method": "r²SCAN", "program": "dft", "energy_above_hull_meV_per_atom": 141, "magnetic_order": "ferromagnetic"}, "notes_on_the_results": {"notes": ["The free electrons' plasma energy is 6.43 eV (7.0 across c and 5.2 along c). The plasmon is given for light polarised across c, where the crystal conducts best. With the transitions between bands, the lowest plasmon lies at 10.89 eV, where that polarisation's ε₁ rises through zero and ε₂, with the free electrons' part, is 0.88.", "For light polarised across c, the ε₂ of the transitions between bands is already over 1 at 0.3 eV, the lowest energy that is looked at, so no onset is given. A clear window, in which it stays under 1 just above the plasmon, is looked for only where the plasmon lies under 5 eV.", "At 633 nm, by axis, ε is −0.63 + 32i across c and 0.24 + 33i along c.", "The absorption of a small sphere of it in water has no strong, clear peak between 0.5 and 5 eV, but rises to 31 μm² per μm³ by 5 eV. The sphere's plasmon needs ε₁ near −3.5 and a small ε₂.", "From 1.68 eV to 2.00 eV, ε₁ is negative for one polarisation and positive for another. But to count as hyperbolic it has to be larger in size than ε₂ in both, and no such range is 0.05 eV wide. Within that stretch it comes nearest at 1.80 eV, where ε is −1.2 + 32i across c and 0.75 + 34i along c.", "The remaining notes are on the crystal's structure and ground state.", "DFT often gives a metal weak moments that the real one lacks, so this one's may not be real."]}, "run_times": {"this_property": ["r²SCAN single point with independent-particle optics (3 atoms, 4,608 k-points, 52 bands, k·p interpolation between the k-points, spin-polarised): 74 s on 4 vCPUs (AMD EPYC)."]}}